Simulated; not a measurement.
{"formula": "WCo8", "space_group": "I4/mmm", "property": "relaxed structure and formation energy", "method": {"name": "r²SCAN", "program": "dft", "known_error": "On magnetic metals in our tests, it missed measured formation enthalpies by 0.08 eV per atom and volumes by 2% on average. Its competing phases and elements may have used any of our builds. Put on one zero, their energies agreed within 0.13 meV per atom in nine of ten, but about one magnetic run in fifty ended in another state."}, "notes": ["A learned potential took the relaxation's first steps, and DFT finished it. No distortion of lower symmetry was looked for, except any that an order of spins or orbitals brings, so the crystal may be unstable against one.", "The values with spin–orbit coupling rest on a further run, with no atom moved and the spins started along c. All the others leave it out.", "The hull is built from a list of measured and predicted phases of these elements, in the same method. Most of those were relaxed by a learned potential and then loosely by DFT, which in a few left the potential's cell as it was.", "In our tests the cohesive energies of 22 transition metals missed by 0.4 eV per atom on average, and a compound carries its elements' errors in proportion.", "The states at the Fermi level are averaged over about 0.1 eV.", "A label such as Co1 counts that element's sites, in the structure's order.", "The formation energy is relative to bcc W and ferromagnetic fcc Co (lower in r²SCAN than its usual form).", "Our list of phases has no other structure of this formula, so none was compared.", "r²SCAN puts the magnetic metals Cr, Fe and Co too low in energy beside many of their compounds, so one that has been made can seem unstable, most of all where that element is among its competing phases. In our tests, the formation energies of CoSb, Co₂P, Zr₂Co, HfCo₂, FeGe, FeSi and Cr₃Si lay about 0.1 to 0.2 eV per atom above measured ones, but those of Pt's alloys with Cr or Fe (CrPt₃, FePt, FePt₃ and Fe₃Pt) lay about as far below.", "r²SCAN can give a metal moments that are too large, or that the real one lacks, and can choose the wrong order."], "values": {"formation_energy_eV_per_atom": 0.148, "energy_above_hull_meV_per_atom": 148, "cohesive_energy_eV_per_atom": 4.94, "band_gap_eV": 0.0, "states_at_fermi_level_per_eV_per_atom": 0.99, "unenhanced_sommerfeld_coefficient_mJ_per_K2_per_mol_of_atoms": 2.34, "density_g_per_cm3": 10.71, "volume_Å3_per_atom": 11.29, "magnetic_order": "ferromagnetic", "kind_of_order_is_decided_in_this_method": true, "net_moment_μB_per_formula_unit": 12.42, "formation_energy_with_spin_orbit_eV_per_atom": 0.15, "band_gap_with_spin_orbit_eV": 0.0, "states_at_fermi_level_with_spin_orbit_per_eV_per_atom": 1.0, "dimensions_of_bonding": 3, "is_polar": false, "nearest_neighbours_Å": {"Co–Co": 2.44, "W–Co": 2.55}, "neighbours": {"W": "12 Co (8 at 2.55 and 4 at 2.56 Å) [cuboctahedron]", "Co1": "10 Co at 2.46 to 2.58 Å and 2 W at 2.55 Å [cuboctahedron]", "Co2": "11 Co at 2.44 to 2.54 Å and 1 W at 2.56 Å [cuboctahedron]"}, "shortest_distances_of_other_pairs_Å": {"W–W": 3.56}, "lowest_mixture_of_other_formulas": [{"formula": "Co", "share_of_atoms": 0.889}, {"formula": "W", "share_of_atoms": 0.111}], "energy_above_that_mixture_meV_per_atom": 148}, "structure": {"cell": {"a": 7.55, "c": 3.564}, "sites": [["W", "2a", 0, 0, 0], ["Co", "8h", 0.3292, 0.3292, 0], ["Co", "8i", 0.3384, 0, 0]], "relaxed_in": "r²SCAN", "before_relaxation": {"source": "a calculated one from the Alexandria database", "space_group": "I4/mmm", "cell": {"a": 7.554, "c": 3.555}, "sites": [["W", "2a", 0, 0, 0], ["Co", "8h", 0.3292, 0.3292, 0], ["Co", "8i", 0.3376, 0, 0]]}}, "run_times": {"relaxation_and_ground_state": ["The learned potential PET-OMat, first guess at the structure, which DFT may not use (9 atoms): 11 s on 4 vCPUs (Intel Xeon).", "r²SCAN single point, 2 runs (9 atoms, spin-polarised): 16 s (81 k-points) and 3.2 min (648 k-points, light settings) on 4 vCPUs.", "r²SCAN relaxation, 5 runs (spin-polarised): from 13 s (9 atoms, 375 k-points, 7 steps) to 98 s (36 atoms, 96 k-points, 13 steps) on 16 vCPUs, summing to 2.9 min.", "r²SCAN single point, 5 runs (9 atoms): from 15 s (640 k-points, spin-polarised, light settings) to 1.9 min (1,029 k-points, spin-polarised) on 4 vCPUs, summing to 4.7 min.", "r²SCAN single point, 10 runs (spin-polarised): from 6 s (18 atoms, 324 k-points, light settings) to 36 s (36 atoms, 250 k-points) on 16 vCPUs, summing to 3.2 min.", "r²SCAN single point with band energies (9 atoms, 1,029 k-points, bands at 229 k-points, spin-polarised): 20 s on 16 vCPUs (AMD EPYC).", "r²SCAN single point with density of states (9 atoms, 192 k-points, 1,536-point k-mesh for the density of states, spin-polarised): 11 s on 16 vCPUs (AMD EPYC).", "r²SCAN+SOC single point with density of states (9 atoms, 192 k-points, 1,536-point k-mesh for the density of states): 31 s on 16 vCPUs (AMD EPYC).", "Together these used 2.5 vCPU-hours."]}}